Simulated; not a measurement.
{"formula": "VSiF6", "space_group": "R-3", "property": "surface energy and band edges", "of": {"face": "(1 1 -2 0)", "termination": "F, with F at 0.59 Å and F at 0.79 Å beneath it as cut"}, "method": {"name": "r²SCAN+U (U = 1 eV on V) on a slab, with HSE06 for the band edges that are marked so", "program": "dft", "known_error": "Magnets with a gap are untested, and on ten faces of other crystals ionisation energies were on average 0.8 eV too low in r²SCAN and 0.4 eV off in HSE06, and up to 1.7 and 1.1 too low. No slab in those tests had a U."}, "notes": ["The slab was started in the crystal's magnetic order, and no other was tried at the face.", "The band edges are the crystal's own, and leave out the face's states in the gap.", "The moments are sizes, for each element's outermost atoms, however deep those lie. Each is within a sphere whose radius is about 0.4 of its atom's shortest bond, so a change in that bond at the face changes the value by that alone.", "The cut isn't flat, but goes round some atoms.", "The cut breaks 10.7 V–F (2.09 Å) bonds per nm², for the two new faces together.", "With a U, the d or f electrons at a face may have several states, and no other was sought.", "The slab is bare and stoichiometric. A learned potential (PET-OMat) chose its cut and starting positions, from which r²SCAN+U relaxed it, with its middle held. A reconstruction may have been missed.", "The remaining notes are on the crystal's structure and ground state.", "In our tests on five chlorides and bromides, the gap in r²SCAN with a U was up to 1.5 eV too narrow. We have tested no fluoride, whose gap may be several eV too narrow.", "r²SCAN+U can choose the wrong magnetic order, or give one to a crystal that really has none."], "caution": "The crystal's structure or ground state is in some doubt; see the notes after the results.", "values": {"surface_energy_J_per_m2": 0.91, "ionisation_energy_eV": 5.89, "electron_affinity_eV": 2.07, "ionisation_energy_hse06_eV": 6.58, "electron_affinity_hse06_eV": 1.56, "gap_at_face_eV": 1.88, "filled_surface_states_above_valence_top_eV": 0.28, "empty_surface_states_below_conduction_bottom_eV": 1.67, "tensile_surface_stress_averaged_over_directions_N_per_m": 0.4, "outer_atoms_move_out_from_slab_middle_A": {"F": -0.06}, "moment_within_spheres_of_topmost_atoms_μB": {"V": 2.25}, "their_moment_within_spheres_in_the_crystal_μB": {"V": 2.31}}, "structure": {"cell": {"a": 4.933, "c": 13.118}, "sites": [["V", "3a", 0, 0, 0], ["Si", "3b", 0, 0, 0.5], ["F", "18f", 0.027, 0.2925, 0.5744]], "relaxed_in": "r²SCAN+U (U = 1 eV on V)", "starting_structure": "a calculated one from the Alexandria database", "slab": {"atoms": 64, "thickness_A": 19.7, "surface_cell": {"a": 5.22, "b": 7.18, "gamma": 85.6}}}, "ground_state": {"method": "r²SCAN+U", "program": "dft", "energy_above_hull_meV_per_atom": 0, "magnetic_order": "ferromagnetic", "kind_of_order_is_decided_in_this_method": false}, "notes_on_the_results": {"notes": ["The remaining notes are on the crystal's structure and ground state.", "The magnetic order is undecided, since the lowest states are too close to rank with confidence.", "The gap depends on the order: in r²SCAN+U and on the same k-points, another state, with opposed spins and no net moment, has a gap that is 0.12 eV wider."]}, "run_times": {"this_property": ["The learned potential PET-OMat, first guess at the structure, which DFT may not use (8 atoms): 9 s on 4 vCPUs (AMD EPYC).", "The learned potential PET-OMat, screening and relaxations of candidate slabs, 3 runs (at most 96 atoms): from 56 s (1 face) to 8.4 min (14 faces) on 16 vCPUs, summing to 11 min.", "r²SCAN+U relaxation in a fixed cell, 6 runs (spin-polarised, cell with vacuum): from 25 s (24 atoms, 16 k-points, 5 steps) to 44 s (40 atoms, 12 k-points, 6 steps) on 16 vCPUs (AMD EPYC), summing to 3.6 min.", "r²SCAN+U single point, 9 runs (spin-polarised, cell with vacuum): from 10 s (24 atoms, 9 k-points) to 41 s (64 atoms, 12 k-points) on 16 vCPUs (AMD EPYC), summing to 3.4 min.", "r²SCAN+U single point, 3 runs (8 atoms, spin-polarised): from 11 s (150 k-points) to 14 s (140 k-points) on 4 vCPUs (AMD EPYC), summing to 36 s.", "r²SCAN+U single point with band energies, 3 runs (spin-polarised, cell with vacuum): from 72 s (40 atoms, 20 k-points, bands at 38 k-points) to 88 s (64 atoms, 12 k-points, bands at 29 k-points) on 16 vCPUs (AMD EPYC), summing to 4.0 min.", "r²SCAN+U single point with band energies, 2 runs (8 atoms, bands at 1 k-point, spin-polarised): 5 s (4×4×4 k-mesh) and 7 s (98 k-points) on 4 vCPUs (AMD EPYC).", "HSE06 single point (8 atoms, 4×4×4 k-mesh, spin-polarised): 12 s on 16 vCPUs (AMD EPYC).", "HSE06 single point, 3 runs (spin-polarised, cell with vacuum): from 61 s (24 atoms, 9 k-points) to 1.8 min (40 atoms, 6 k-points) on 16 vCPUs (AMD EPYC), summing to 4.2 min.", "Together these used 7.0 vCPU-hours.", "These runs were for 3 cuts of its faces together."]}}